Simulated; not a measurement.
{"material": "amorphous SiO₂/largely crystalline HfO₂ with an oxide layer of 75% Ge and 25% Al", "family": "dipole layers between amorphous silica and largely crystalline hafnia", "design": {"dopant": "Ge", "codopant": "Al", "share": 25}, "added_cations_1e14_per_cm2": {"Al": 1.81, "Ge": 5.44}, "method": "Learned potentials made this structure. NEP89 quenched the two films, and PET-MAD relaxed them, and then, with every mass set to 25 u, melted the middle of the stack at 5000 K, held it at 3200 K for 4.5 ps, cooled it to 1400 K in 9 ps and then to 100 K, and relaxed it. r²SCAN at 500 eV (PAW, Γ point, dipole correction) then relaxed it for up to 12 steps, towards 0.12 eV/Å. Atoms tagged 0 stayed where the potentials put them, and those tagged 2 moved as one body. The undoped stacks' and crystalline oxides' values were calculated beforehand in the DFT code, with the same PAW files. A threshold shift is the vacuum step of a blank, which is the same stack with a layer of HfO₂, less this stack's.", "check_against_measurements": "This method missed its check: for six elements, differences between mean shifts were 0.32 V off, where 0.25 was allowed and predicting no change gives 0.44. That supports a large change's direction, and not its size. The other quantities are unchecked. Measured with Al alone, in other stacks: +40 mV for each 10¹⁴/cm² (Suarez-Segovia et al., IEEE Electron Device Letters), and +0.12 V for 0.56 nm of its oxide (Zheng et al., IEEE Transactions on Electron Devices, 2022). No measured shift was compared for Ge.", "limits": "There is no silicon channel, gate metal or fixed charge, and the layer was put at the interface by hand. The potentials have no explicit long-range electrostatics. PET-MAD's energies favour large dipoles more than r²SCAN's do, so it probably exaggerates differences between layers. The slab's free faces can set its gap. The melt's height is fixed by an assumed volume for each oxide, which the added thickness mostly repeats.", "note": "This is one small glass. Its step scatters from glass to glass by 0.6 to 1.2 V, depending on the layer, so only the mean of many is a prediction. A state's shares are as the DFT code divides it among the atoms, and another division would give other shares.", "zero_of_the_shifts": "The blank only adds HfO₂ to HfO₂, which should shift nothing, yet its vacuum step lies 0.26 ± 0.05 V from that of the stack with no layer, for an unknown cause. So the zero of these shifts is unsure by about that much, and those from the blank were mostly more negative than the measured ones.", "threshold_shift_of_all_cells_V": {"mean": 0.017, "standard_error": 0.077, "cells": 126, "mean_from_the_stack_with_no_layer": 0.277}, "r2SCAN": {"vacuum_step_hafnia_less_silica_eV": -0.286, "slab_gap_eV": 3.082, "highest_filled_state_shares": {"Si": 0.0, "O": 0.95, "Hf": 0.04, "Ge": 0.01, "Al": 0.0}, "lowest_empty_state_shares": {"Si": 0.07, "O": 0.55, "Hf": 0.03, "Ge": 0.34, "Al": 0.0}, "threshold_shift_V": -1.735, "largest_force_left_eV_per_angstrom": 0.057, "dopants": {"Al": {"effective_coordination_number": 4.38, "oxygen_bond_angstrom": 1.815, "share_of_its_oxygens_on_Si": 0.11, "share_of_its_oxygens_on_Hf": 0.89}, "Ge": {"effective_coordination_number": 3.99, "oxygen_bond_angstrom": 1.768, "share_of_its_oxygens_on_Si": 0.27, "share_of_its_oxygens_on_Hf": 0.64}}, "Si_O_Si_bridges": 44, "oxygens_on_one_Si": 8, "O_O_bonds": 0}, "structure_from_the_learned_potentials": {"cell_angstrom": [10.5, 10.5, 29.0], "elements": "Si O O Si O O Si O O O O O O O O O O O Si Si O Si O O O O Si Si O O Si O O Si Si O Si O Si Si O O O O Si Si O O O O O O O Si Si O O O Si Si Si O O Si O O O Si O O O Si O Hf Hf O Hf O O O Hf O O Hf O O O O O O Hf Hf Hf O O O O Hf O Hf Hf O O Hf Hf O O Hf O Hf Hf O Hf O Hf O Hf O O O O O Hf O O Hf O O O Hf O O O O O O O O O O O Hf O Hf O O Ge Ge O Ge O O O O Al O O Ge Al O O Ge O Ge O O O", "tags": "11011001011100100110111101100100010001010000011110010010001101101000101011122212211221222112121122221112122112222112111122112212112121122122111211111111111111111111111", "positions_angstrom": [[6.503, 9.336, 11.505], [3.568, 6.782, 9.768], [6.627, 9.704, 5.417], [10.312, 0.158, 11.345], [7.896, 6.623, 11.703], [6.718, 4.893, 7.611], [4.509, 2.993, 8.324], [5.901, 2.896, 9.119], [7.6, 8.615, 7.709], [1.002, 0.428, 12.417], [5.34, 5.756, 11.397], [9.181, 7.398, 9.288], [5.556, 5.339, 5.274], [1.045, 4.351, 5.935], [7.567, 9.204, 10.29], [8.348, 3.036, 8.274], [1.243, 9.675, 5.548], [7.481, 4.554, 10.264], [0.754, 5.463, 10.982], [0.204, 8.68, 6.325], [5.278, 8.338, 11.211], [8.59, 9.227, 13.456], [6.039, 0.393, 11.458], [0.918, 6.835, 10.095], [4.457, 6.346, 7.394], [9.103, 10.367, 12.389], [4.309, 7.038, 11.201], [7.862, 9.688, 6.494], [9.864, 2.401, 6.238], [10.494, 4.182, 10.319], [4.021, 10.445, 8.434], [7.293, 3.114, 5.826], [2.915, 6.08, 5.301], [0.48, 2.723, 9.804], [3.371, 5.82, 8.456], [4.822, 3.277, 6.745], [7.117, 3.914, 8.855], [0.173, 9.342, 10.474], [1.555, 5.878, 6.19], [6.817, 5.93, 10.763], [3.652, 4.265, 8.874], [3.831, 10.454, 5.314], [1.917, 5.953, 7.772], [3.85, 1.557, 8.523], [6.113, 4.17, 6.272], [4.474, 0.69, 11.282], [6.649, 6.876, 9.451], [10.396, 5.743, 12.307], [7.051, 9.018, 12.987], [1.891, 1.73, 6.166], [5.171, 9.845, 7.452], [4.338, 2.344, 11.297], [8.015, 0.734, 6.983], [0.844, 2.901, 6.671], [9.01, 6.374, 12.841], [9.223, 9.119, 5.816], [2.683, 10.059, 7.598], [0.941, 3.118, 8.284], [0.109, 8.127, 9.406], [7.717, 8.046, 9.174], [2.395, 0.167, 6.112], [2.26, 4.87, 11.446], [5.811, 6.748, 14.795], [8.362, 2.306, 6.804], [3.99, 10.222, 10.03], [4.749, 7.971, 5.395], [0.517, 7.113, 5.933], [4.431, 6.442, 5.78], [9.439, 7.854, 13.311], [0.293, 8.938, 7.932], [10.064, 1.438, 10.31], [5.069, 9.499, 5.853], [10.026, 7.428, 19.966], [5.92, 1.288, 16.311], [1.247, 4.832, 16.625], [3.693, 9.165, 21.906], [4.81, 7.416, 22.195], [6.175, 0.414, 23.668], [1.323, 0.517, 18.402], [3.691, 5.67, 21.907], [4.808, 0.415, 22.193], [4.493, 8.792, 18.123], [7.155, 8.5, 18.281], [7.474, 9.159, 23.296], [3.693, 2.168, 21.905], [3.879, 0.89, 17.167], [8.943, 5.662, 21.907], [6.219, 2.16, 21.709], [8.618, 0.409, 23.718], [5.129, 6.269, 17.746], [8.737, 7.113, 18.352], [2.225, 9.164, 23.3], [6.024, 7.763, 16.458], [3.369, 3.917, 23.719], [3.981, 8.08, 15.837], [7.472, 5.832, 19.195], [8.618, 3.908, 23.717], [4.808, 3.918, 22.193], [8.622, 7.411, 23.724], [7.47, 2.159, 23.294], [1.869, 1.52, 16.814], [2.122, 8.935, 17.32], [2.614, 3.283, 15.892], [2.222, 2.166, 23.295], [3.922, 6.604, 14.343], [0.926, 3.916, 23.669], [8.944, 9.159, 21.906], [0.771, 9.213, 19.097], [2.561, 2.522, 13.283], [10.062, 7.411, 22.198], [10.058, 3.911, 22.194], [0.973, 9.154, 21.716], [7.473, 5.66, 23.296], [10.295, 0.251, 20.176], [5.773, 9.094, 19.58], [3.374, 7.418, 23.726], [0.474, 2.088, 19.551], [5.677, 9.818, 16.124], [2.54, 2.55, 18.83], [4.964, 0.428, 19.965], [6.221, 9.157, 21.712], [6.181, 7.411, 23.669], [4.437, 2.26, 19.168], [4.949, 4.171, 19.919], [6.176, 3.914, 23.667], [2.222, 5.666, 23.299], [9.73, 9.004, 17.72], [0.969, 2.159, 21.711], [9.141, 2.107, 18.722], [3.133, 7.162, 17.707], [6.22, 5.661, 21.711], [3.741, 0.064, 12.598], [0.97, 5.66, 21.713], [0.058, 4.016, 20.102], [10.339, 1.038, 16.194], [3.368, 0.417, 23.718], [8.942, 2.158, 21.903], [7.911, 0.987, 16.661], [0.931, 7.41, 23.674], [0.927, 0.416, 23.669], [2.042, 7.582, 19.438], [0.904, 5.811, 19.646], [2.343, 5.324, 18.332], [10.058, 0.41, 22.194], [10.407, 5.271, 15.286], [2.408, 0.354, 15.101], [3.746, 3.223, 14.561], [5.766, 5.696, 19.443], [10.328, 5.876, 17.876], [8.691, 5.232, 15.536], [3.406, 7.21, 12.528], [5.104, 2.195, 14.738], [8.209, 5.414, 13.876], [8.311, 3.63, 16.185], [3.736, 9.662, 16.672], [8.615, 9.513, 15.014], [3.996, 4.684, 13.756], [2.353, 0.667, 13.413], [9.197, 10.187, 16.463], [5.745, 2.553, 17.78], [2.607, 6.102, 15.878], [2.849, 3.233, 11.574], [5.091, 7.259, 20.112], [9.202, 2.326, 17.018], [0.493, 3.064, 17.332], [1.859, 2.285, 10.543], [7.98, 6.596, 16.462]]}, "structure_after_r2SCAN": {"cell_angstrom": [10.5, 10.5, 29.0], "elements": "Si O O Si O O Si O O O O O O O O O O O Si Si O Si O O O O Si Si O O Si O O Si Si O Si O Si Si O O O O Si Si O O O O O O O Si Si O O O Si Si Si O O Si O O O Si O O O Si O Hf Hf O Hf O O O Hf O O Hf O O O O O O Hf Hf Hf O O O O Hf O Hf Hf O O Hf Hf O O Hf O Hf Hf O Hf O Hf O Hf O O O O O Hf O O Hf O O O Hf O O O O O O O O O O O Hf O Hf O O Ge Ge O Ge O O O O Al O O Ge Al O O Ge O Ge O O O", "tags": "11011001011100100110111101100100010001010000011110010010001101101000101011122212211221222112121122221112122112222112111122112212112121122122111211111111111111111111111", "positions_angstrom": [[6.45, 9.421, 11.509], [3.58, 6.794, 9.755], [6.627, 9.704, 5.417], [10.283, 0.332, 11.339], [7.895, 6.694, 11.682], [6.718, 4.893, 7.611], [4.509, 2.993, 8.324], [5.907, 2.889, 9.104], [7.6, 8.615, 7.709], [0.886, 0.674, 12.486], [5.332, 5.809, 11.395], [9.182, 7.551, 9.404], [5.556, 5.339, 5.274], [1.045, 4.351, 5.935], [7.477, 9.319, 10.259], [8.348, 3.036, 8.274], [1.243, 9.675, 5.548], [7.457, 4.588, 10.255], [0.75, 5.61, 10.99], [0.204, 8.68, 6.325], [5.268, 8.382, 11.206], [8.566, 9.414, 13.432], [5.948, 0.464, 11.495], [0.947, 6.99, 10.121], [4.457, 6.346, 7.394], [9.026, 10.507, 12.299], [4.29, 7.087, 11.208], [7.862, 9.688, 6.494], [9.864, 2.401, 6.238], [10.504, 4.348, 10.267], [4.021, 10.445, 8.434], [7.293, 3.114, 5.826], [2.915, 6.08, 5.301], [0.447, 2.855, 9.81], [3.371, 5.82, 8.456], [4.822, 3.277, 6.745], [7.117, 3.914, 8.855], [0.224, 9.537, 10.458], [1.555, 5.878, 6.19], [6.812, 5.975, 10.765], [3.652, 4.265, 8.874], [3.831, 10.454, 5.314], [1.917, 5.953, 7.772], [3.85, 1.557, 8.523], [6.113, 4.17, 6.272], [4.396, 0.773, 11.274], [6.662, 6.914, 9.445], [10.379, 5.879, 12.311], [7.034, 9.123, 12.981], [1.891, 1.73, 6.166], [5.171, 9.845, 7.452], [4.292, 2.431, 11.228], [8.015, 0.734, 6.983], [0.844, 2.901, 6.671], [9.001, 6.546, 12.847], [9.223, 9.119, 5.816], [2.683, 10.059, 7.598], [0.941, 3.118, 8.284], [0.118, 8.263, 9.455], [7.695, 8.118, 9.206], [2.395, 0.167, 6.112], [2.257, 5.005, 11.414], [5.721, 7.078, 14.872], [8.362, 2.306, 6.804], [3.956, 10.25, 10.036], [4.749, 7.971, 5.395], [0.517, 7.113, 5.933], [4.431, 6.442, 5.78], [9.425, 8.045, 13.272], [0.293, 8.938, 7.932], [10.006, 1.601, 10.307], [5.069, 9.499, 5.853], [9.916, 7.912, 19.998], [5.824, 1.685, 16.366], [1.185, 5.234, 16.705], [3.575, 9.664, 21.946], [4.692, 7.915, 22.235], [6.058, 0.912, 23.707], [1.261, 0.964, 18.47], [3.574, 6.169, 21.946], [4.69, 0.914, 22.232], [4.419, 9.243, 18.147], [7.059, 8.94, 18.306], [7.356, 9.658, 23.335], [3.575, 2.666, 21.944], [3.795, 1.289, 17.136], [8.826, 6.161, 21.946], [6.102, 2.658, 21.748], [8.5, 0.908, 23.757], [5.038, 6.717, 17.822], [8.667, 7.577, 18.367], [2.107, 9.662, 23.339], [5.93, 8.161, 16.514], [3.251, 4.416, 23.758], [3.906, 8.475, 15.858], [7.397, 6.331, 19.251], [8.5, 4.407, 23.756], [4.69, 4.417, 22.232], [8.505, 7.91, 23.763], [7.352, 2.658, 23.333], [1.792, 1.884, 16.842], [2.046, 9.376, 17.327], [2.488, 3.641, 15.88], [2.105, 2.665, 23.334], [3.848, 6.953, 14.403], [0.809, 4.415, 23.708], [8.827, 9.658, 21.946], [0.667, 9.688, 19.154], [2.562, 2.774, 13.264], [9.944, 7.91, 22.238], [9.94, 4.41, 22.233], [0.856, 9.653, 21.755], [7.355, 6.159, 23.335], [10.199, 0.728, 20.211], [5.685, 9.585, 19.603], [3.256, 7.917, 23.765], [0.388, 2.569, 19.576], [5.608, 10.214, 16.126], [2.489, 2.99, 18.876], [4.853, 0.9, 20.01], [6.103, 9.656, 21.751], [6.063, 7.91, 23.709], [4.378, 2.757, 19.269], [4.863, 4.673, 19.975], [6.059, 4.413, 23.707], [2.104, 6.165, 23.338], [9.651, 9.445, 17.732], [0.852, 2.658, 21.75], [9.046, 2.528, 18.747], [3.038, 7.615, 17.768], [6.103, 6.16, 21.75], [3.594, 0.223, 12.579], [0.853, 6.159, 21.753], [-0.04, 4.492, 20.133], [10.269, 1.427, 16.2], [3.251, 0.916, 23.757], [8.824, 2.657, 21.943], [7.842, 1.358, 16.643], [0.813, 7.909, 23.714], [0.809, 0.914, 23.708], [1.946, 8.061, 19.484], [0.8, 6.289, 19.696], [2.245, 5.775, 18.408], [9.941, 0.909, 22.233], [10.348, 5.694, 15.363], [2.336, 0.682, 15.119], [3.661, 3.56, 14.595], [5.696, 6.195, 19.53], [10.249, 6.316, 17.922], [8.63, 5.616, 15.607], [3.362, 7.348, 12.496], [5.027, 2.546, 14.766], [8.173, 5.682, 13.93], [8.241, 4.014, 16.233], [3.668, 10.069, 16.668], [8.644, 9.824, 14.961], [3.941, 5.033, 13.841], [2.277, 0.934, 13.432], [9.127, 10.567, 16.425], [5.658, 2.946, 17.84], [2.553, 6.476, 15.942], [2.844, 3.371, 11.532], [5.004, 7.763, 20.156], [9.128, 2.7, 17.042], [0.426, 3.446, 17.38], [1.805, 2.408, 10.574], [7.911, 7.0, 16.492]]}, "run_times": ["melt and quench of 2 cells with the learned potential PET-MAD, 64 runs (167 atoms): 1,915 to 5,042 s each on 4 vCPUs (AMD EPYC, Intel Xeon).", "r²SCAN relaxation, 128 runs (167 atoms): 102 to 1,306 s each on 16 vCPUs (AMD EPYC, Intel Xeon).", "HSE06 single point, 4 runs (167 atoms): 376 to 426 s each on 16 vCPUs (AMD EPYC)."]}